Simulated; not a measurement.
{"formula": "AgV3O8", "space_group": "C2/m", "property": "relaxed structure and formation energy", "method": {"name": "r²SCAN", "program": "dft", "known_error": "On oxides and halides in our tests, it missed measured formation enthalpies by 0.07 eV per atom and volumes by 1% on average. Its competing phases and elements may have used any of our builds. Put on one zero, their energies agreed within 0.13 meV per atom in nine of ten, but about one magnetic run in fifty ended in another state."}, "notes": ["The hull is built from a list of measured and predicted phases of these elements, in the same method. Most of those were relaxed by a learned potential and then loosely by DFT, which in a few left the potential's cell as it was.", "In our tests the cohesive energies of 22 transition metals missed by 0.4 eV per atom on average, and a compound carries its elements' errors in proportion.", "A label such as V1 counts that element's sites, in the structure's order.", "The formation energy is relative to fcc Ag, bcc V and O₂ molecules.", "r²SCAN puts Cu's and Ag's filled d levels too high, so such a compound's gap is typically 0.8 to 1.5 eV too narrow, and can close."], "caution": "Some of these results are doubtful; see the notes after them.", "values": {"formation_energy_eV_per_atom": -2.16, "energy_above_hull_meV_per_atom": 70, "cohesive_energy_eV_per_atom": 5.46, "band_gap_eV": 0.43, "gap_is_direct": false, "least_direct_gap_eV": 0.47, "density_g_per_cm3": 3.86, "volume_Å3_per_atom": 13.92, "magnetic_order": "none", "dimensions_of_bonding": 3, "is_polar": false, "nearest_neighbours_Å": {"V–O": 1.63, "Ag–O": 2.18}, "neighbours": {"Ag": "6 O (2 at 2.18 and 4 at 2.61 Å, the nearest two 180° apart)", "V1": "6 O (2 at 1.85 and 4 at 1.87 Å) [VO₆ octahedron]", "V2": "4 O (1 at 1.63, 1 at 1.72 and 2 at 1.76 Å) [VO₄ tetrahedron]", "O1": "2 V at 1.72 and 1.85 Å (149° apart)", "O2": "1 V at 1.63 Å and 1 Ag at 2.18 Å (V–O–Ag 128°)", "O3": "2 V at 1.76 and 1.87 Å (137° apart) and 1 Ag at 2.61 Å"}, "shortest_distances_of_other_pairs_Å": {"V–V": 3.38, "Ag–V": 3.43}, "lowest_mixture_of_other_formulas": [{"formula": "Ag2V4O11", "space_group": "C2/m", "share_of_atoms": 0.708, "formation_energy_eV_per_atom": -2.115, "structure_is_from": "the Materials Project"}, {"formula": "V2O5", "space_group": "P4/n", "share_of_atoms": 0.292, "formation_energy_eV_per_atom": -2.478, "structure_is_from": "our own calculations"}], "energy_above_that_mixture_meV_per_atom": 61}, "structure": {"cell": {"a": 8.609, "b": 5.506, "c": 7.072, "beta": 94.82}, "sites": [["Ag", "2a", 0, 0, 0], ["V", "2c", 0, 0, 0.5], ["V", "4i", 0.3432, 0, 0.2831], ["O", "4i", 0.2067, 0, 0.4472], ["O", "4i", 0.2518, 0, 0.0724], ["O", "8j", 0.0419, 0.2363, 0.6879]], "relaxed_in": "r²SCAN", "before_relaxation": {"source": "a calculated one from the Open Quantum Materials Database", "space_group": "C2/m", "cell": {"a": 8.316, "b": 5.582, "c": 6.73, "beta": 92.42}, "sites": [["Ag", "2a", 0, 0, 0], ["V", "2c", 0, 0, 0.5], ["V", "4i", 0.3554, 0, 0.2742], ["O", "4i", 0.2232, 0, 0.4652], ["O", "4i", 0.254, 0, 0.0543], ["O", "8j", 0.0246, 0.2378, 0.7065]]}}, "notes_on_the_results": {"notes": ["DFT reaches this structure both by itself and after a learned potential has taken the relaxation's first steps. No distortion of lower symmetry was looked for, except any that an order of spins or orbitals brings, so the crystal may be unstable against one.", "With a gap as narrow as this crystal's, r²SCAN can put the wrong valley lowest, as it does in Ge.", "In a separate calculation of its elastic constants at 0 K, a strain lowered the structure's energy, so it came out mechanically unstable. These values are for it undistorted.", "Through its 6 O, Ag shares edges with 2 V, and corners with 6 V. Through its 6 O, V1 shares edges with 2 Ag, and corners with 6 V (V–O–V 137 to 149°). Through its 4 O, V2 shares corners with 3 Ag and 3 V (V–O–V 137 to 149°).", "The crystal lies 70 meV per atom above another structure of this formula, one from Alexandria in space group P2_1/m. That structure has a formation energy of −2.230 eV per atom and 12.4 Å³ per atom, and is listed with 24 atoms in its primitive cell. On its own mesh of k-points, that structure's gap is 1.0 eV in r²SCAN (a full calculation, which looks between those k-points, may find it up to 1 eV narrower, or closed).", "The V₂O₅ in the mixture lies 12 meV per atom below a measured form, which is in space group Pmmn (COD 2020756).", "The relaxed crystal is itself among the listed phases, one built by analogy with a form of AgCr₃O₈.", "No lower state came from starting with parallel or opposed spins.", "The band gap is indirect, from the zone-boundary point k = (1, 0, −0.5) to the zone-boundary point k = (0, 0, 0.5). The least direct gap lies at the zone-boundary point k = (0, 0, 0.5). Here k is in the reciprocal axes of the conventional cell."]}, "run_times": {"relaxation_and_ground_state": ["The learned potential PET-OMat, first guess at the structure, which DFT may not use (12 atoms): 11 s on 4 vCPUs (AMD EPYC).", "r²SCAN single point, 8 runs (12 atoms): from 10 s (120 k-points, light settings) to 23 s (120 k-points, spin-polarised, light settings) on 4 vCPUs (AMD EPYC), summing to 2.2 min.", "r²SCAN relaxation, 4 runs (12 atoms): from 6 s (120 k-points, 2 steps) to 16 s (96 k-points, spin-polarised, 8 steps) on 16 vCPUs (AMD EPYC), summing to 45 s.", "r²SCAN relaxation (12 atoms, 64 k-points, 2 steps): 10 s on 4 vCPUs (AMD EPYC).", "r²SCAN single point with band energies (12 atoms, 144 k-points, bands at 232 k-points): 6 s on 16 vCPUs (AMD EPYC).", "r²SCAN single point with band energies (12 atoms, 144 k-points, bands at 18 k-points): 11 s on 4 vCPUs (AMD EPYC).", "Together these used 25 vCPU-minutes."]}}